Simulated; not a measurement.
{"formula": "Ga2TeS2", "space_group": "I4_1md", "property": "point defect", "of": {"defect": "Te vacancy"}, "method": {"name": "r²SCAN+rVV10 supercell at one k-point, searched from several starting structures in PBEsol, corrected for its size, and set against HSE06's band edges", "program": "VASP 6.6.1, with our DFT code for the band edges and the permittivity, and pydefect 0.10.1 for the correction", "known_error": "Seven anion vacancies' levels were 0.6 eV from measured ones on average; formation energies were 0.5 eV off for Schottky and Frenkel pairs, nearly all in halides, and a like calculation of neutral oxygen vacancies was 0.8 eV off."}, "notes": ["Charges from +2 to −2 were calculated, in a supercell of 50 atoms whose images lie 10.1 Å apart. There, at one mean-value k-point, away from Γ, VASP relaxed 13 defect structures with PBEsol, and then, with r²SCAN+rVV10, the best at each charge that the defect held. A relaxation stops, often at its first step in the second functional, once it is predicted to gain under 4 meV more in the first or 8 meV in the second, and that gain is counted. One that runs out of steps may have up to 50 meV left. The size correction (after Kumagai and Oba) uses a static permittivity of 7.4 to 9.1 by axis.", "The remaining notes are on the crystal's structure and ground state.", "The gap in r²SCAN+rVV10 is typically 20 to 30% too narrow, by our tests.", "With spin–orbit coupling a gap in r²SCAN+rVV10 is usually too narrow, so it needn't be nearer the real one than the gap without."], "caution": "Some of these results are doubtful; see the notes after them.", "values": {"host_band_gap_eV": 3.02, "stable_charges": [2, 0, -1, -2], "further_charges_may_be_stable": true, "transition_levels": [{"charges": "+2/0", "above_valence_band_eV": 0.26, "below_conduction_band_eV": 2.76}, {"charges": "0/-1", "above_valence_band_eV": 1.71, "below_conduction_band_eV": 1.31}, {"charges": "-1/-2", "above_valence_band_eV": 2.11, "below_conduction_band_eV": 0.9}], "formation_energy_with_fermi_level_at_valence_band_top_eV": {"+2": 1.59, "+1": 2.0, "0": 2.11, "-1": 3.82, "-2": 5.93}, "formation_energy_with_fermi_level_in_mid_gap_eV": 2.11, "growth_for_these_energies": {"favours_the_defect": "most", "chemical_potentials_from_elements_at_0_K_eV": {"Te": -0.35}, "in_equilibrium_with": ["solid GaS from the Materials Project"]}, "opposite_growth": {"chemical_potentials_from_elements_at_0_K_eV": {"Te": 0.0}, "in_equilibrium_with": ["elemental Te"], "adds_to_formation_energy_eV": 0.35}, "unpaired_electrons": {"+2": 0, "0": 0, "-1": 1, "-2": 0}, "capture_of_a_carrier": {"charge_before": -1, "captures": "hole", "zero_phonon_line_eV": 1.71, "relaxation_energy_eV": 0.5, "mean_phonon_energy_meV": 26, "huang_rhys_factor": 19.4, "classical_barrier_to_nonradiative_capture_eV": 0.74, "emission_peak_if_radiative_eV": 1.21, "emission_width_at_300_K_eV": 0.39}}, "structure": {"cell": {"a": 7.079, "c": 10.117}, "sites": [["Ga", "8b", 0, 0.2222, 0], ["Te", "4a", 0, 0, 0.5883], ["S", "8b", 0, 0.2579, 0.2248]], "relaxed_in": "r²SCAN+rVV10", "starting_structure": "a calculated one from the Materials Project"}, "ground_state": {"method": "r²SCAN+rVV10", "program": "our DFT code", "energy_above_hull_meV_per_atom": 0, "magnetic_order": "none"}, "notes_on_the_results": {"notes": ["Aligned by the mean electrostatic potential, HSE06's valence-band top lies 0.30 eV below r²SCAN+rVV10's, and its conduction-band bottom 0.28 eV above r²SCAN+rVV10's, whose gap is 2.43 eV with the supercell's settings. These values leave out spin–orbit coupling, which narrows the ground state's gap by 0.12 eV. Unless it is said below, a deep level stays put while those edges move, so its depth changes by that edge's shift.", "The level (+2/0) takes more than one electron at once (negative U), and there the charge +1 lies 0.15 eV higher.", "At a charge of +2, its 2 nearest Ga (at first 2.56 Å away) move about 0.9 Å outwards. At a charge of 0, its 2 nearest Ga (at first 2.56 Å away) move about 0.4 Å inwards. At a charge of −1, with one unpaired electron and 57% of the atoms' spin on two Ga, its 2 nearest Ga (at first 2.56 Å away) move about 0.4 Å inwards. At a charge of −2, its 2 nearest Ga (at first 2.56 Å away) move about 0.5 Å inwards.", "At a charge of −1 the defect can capture a hole from the valence-band top, which frees 1.71 eV. The atoms then move, by 4.7 amu^½ Å in mass-weighted distance, and give 0.50 eV to phonons, so the emission peaks at 1.21 eV. Of that relaxation, 0.09 eV is the correction for the cell's size, mostly for the ions' polarisation beyond it. The motion and its forces are only those within the cell. By the forces that set off that motion, the phonons' mean energy is 26 meV, and so the Huang–Rhys factor is 19. That makes the band 0.27 eV wide at half its height in the cold, and 0.39 eV at 300 K. The two states' parabolas cross 0.74 eV up, which is the classical barrier to capture without light. Any error in HSE06's gap passes into these energies. Stiff modes rule the phonons' mean energy, so the Huang–Rhys factor is a lower bound. In our tests in GaN, this method's emission peaks were 0.15 to 0.9 eV too low.", "That near the valence-band top, and at so high a charge, (+2/0) may not lie in the gap at all, given the error of the correction for the cell's size.", "With the Fermi level at the valence-band top, S on Te's site and a distant vacancy of S together cost 0.6 eV less, so there this vacancy may turn into such a pair.", "With the Fermi level less than 0.05 eV below the conduction-band bottom its energy is below zero, so it would form until it had pushed the Fermi level back.", "The level (+2/0) lies inside r²SCAN's own valence band, and would leave the gap if it moved with that edge to HSE06's. HSE06 often makes so wide a gap too narrow, by a few tenths of an eV or, in the widest, by over 2 eV, so levels may lie further from one edge or both than is given, and one just inside the true gap may be missed. The edges' error also passes into the formation energies of charged states, and of those with a shallow or localised carrier."]}, "run_times": {"this_property": ["Our DFT code, r²SCAN single point, 2 runs (10 atoms): 7 s (75 k-points) and 13 s (144 k-points) on 4 vCPUs.", "Our DFT code, r²SCAN single point with band energies, 3 runs (10 atoms, 75 k-points): from 12 s (bands at 4 k-points) to 16 s (bands at 43 k-points) on 4 vCPUs, summing to 42 s.", "Our DFT code, HSE06 single point with band energies (10 atoms, 75 k-points, bands at 2 k-points): 81 s on 16 vCPUs (AMD EPYC).", "Our DFT code, r²SCAN DFPT Γ-point phonons, permittivity and Born charges with their ground state (10 atoms, 75 k-points, further k-points of its own for the field's response): 33 s on 16 vCPUs (AMD EPYC).", "pydefect, finite-size charge corrections, 15 runs: 2 to 5 s each on 4 vCPUs (AMD EPYC), summing to 39 s.", "Its runs, timed or not, include those on the perfect crystal, and any on an element, but not those behind its hull of competing phases."]}}